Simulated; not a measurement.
{"material": "amorphous SiO₂/largely crystalline HfO₂ with an oxide layer of 50% Dy and 50% Zr, at 3.6×10¹⁴ cations/cm²", "family": "thinner and thicker dipole layers between amorphous silica and largely crystalline hafnia", "design": {"dopant": "Dy", "codopant": "Zr", "share": 50, "cations": 4}, "added_cations_1e14_per_cm2": {"Dy": 1.81, "Zr": 1.81}, "method": "Learned potentials made this structure. NEP89 quenched the two films, and PET-MAD relaxed them, and then, with every mass set to 25 u, melted the middle of the stack at 5000 K, held it at 3200 K for 4.5 ps, cooled it to 1400 K in 9 ps and then to 100 K, and relaxed it. r²SCAN in our DFT code at 500 eV (PAW, Γ point, dipole correction) then relaxed it for up to 12 steps, towards 0.12 eV/Å. Atoms tagged 0 stayed where the potentials put them, and those tagged 2 moved as one body. The undoped stacks' and crystalline oxides' values were calculated beforehand in our DFT code, with the same PAW files. A threshold shift is the vacuum step of a blank, which is the same stack with a layer of HfO₂, less this stack's. The learned potential is poor for open 4f shells, so it melted Y in place of Dy, and only the DFT relaxation tells the two apart. There Dy is trivalent, with its 4f electrons held in the core, so their levels are left out of the gap. The blank's layer has as many cations as this one. What HSE06 adds to the blank is taken from a blank with eight. No cell was tested for whether bonds still join the silica to the hafnia.", "check_against_measurements": "At this dose the method failed its check. With La, Al and Y, mean shifts from the blank were 0.165 V off, where predicting no shift gives 0.166, though the three came out in the measured order. From the stack with no layer, which wasn't the check's zero, they were 0.05 V off. The measured values were interpolated or scaled from other doses, and the other elements and quantities are unchecked at this one. Measured with Dy alone, in other stacks: about −0.25 V from a 1 nm cap, of which an unknown share reached the interface (Van Elshocht et al., Journal of Vacuum Science and Technology B 27, 209, 2009). No measured shift was compared for Zr.", "limits": "There is no silicon channel, gate metal or fixed charge, and the layer was put at the interface by hand. The potentials have no explicit long-range electrostatics. PET-MAD's energies favour large dipoles more than r²SCAN's do, so it probably exaggerates differences between layers. The slab's free faces can set its gap. The melt's height is fixed by an assumed volume for each oxide, which the added thickness mostly repeats.", "note": "This is one small glass. Its step scatters from glass to glass by 0.6 to 1.2 V, depending on the layer, so only the mean of many is a prediction. A state's shares are as our DFT code divides it among the atoms, and another division would give other shares.", "caution": "Some of these results are doubtful; see the notes after them.", "zero_of_the_shifts": "The blank only adds HfO₂ to HfO₂, which should shift nothing, yet its vacuum step lies 0.21 ± 0.05 V from that of the stack with no layer, for an unknown cause. So the zero of these shifts is unsure by about that much, and those from the blank were mostly more negative than the measured ones. This layer's mean shift is negative from the blank and positive from the stack with no layer, so the calculation doesn't show which way it moves a threshold.", "threshold_shift_of_all_cells_V": {"mean": -0.064, "standard_error": 0.065, "cells": 128, "mean_from_the_stack_with_no_layer": 0.15}, "r2SCAN": {"vacuum_step_hafnia_less_silica_eV": -0.874, "slab_gap_eV": 4.391, "highest_filled_state_shares": {"O": 0.95, "Si": 0.0, "Hf": 0.02, "Zr": 0.01, "Dy": 0.02}, "lowest_empty_state_shares": {"O": 0.39, "Si": 0.0, "Hf": 0.6, "Zr": 0.01, "Dy": 0.0}, "threshold_shift_V": -0.208, "largest_force_left_eV_per_angstrom": 1.594, "dopants": {"Dy": {"effective_coordination_number": 4.42, "oxygen_bond_angstrom": 2.18, "share_of_its_oxygens_on_Si": 0.2, "share_of_its_oxygens_on_Hf": 0.7}, "Zr": {"effective_coordination_number": 4.5, "oxygen_bond_angstrom": 2.049, "share_of_its_oxygens_on_Si": 0.11, "share_of_its_oxygens_on_Hf": 0.67}}, "Si_O_Si_bridges": 46, "oxygens_on_one_Si": 4, "O_O_bonds": 0}, "structure_from_the_learned_potentials": {"cell_angstrom": [10.5, 10.5, 28.0], "elements": "O O Si Si Si Si O Si O O O Si O O O O O O O O Si Si Si Si O O O O O O O Si O O O O O O Si O Si O O O Si Si Si Si O O Si Si Si O O O Si O O O O O O Si Si Si O O O O O O Hf O O O Hf O Hf O O Hf Hf O Hf O O O O Hf O Hf Hf O O O O O O O O O O O O O O O O Hf O O Hf Hf O Hf O O O O Hf Hf Hf O Hf Hf Hf Hf O O O O O O Hf O O O O Hf Hf O O Hf Zr O Dy O O Zr O Dy O O O", "tags": "01000011111001110101001001000010001001101101101111101111101100010011000011211122222122212221112211222121211111121222211212121221121122211211212111111111111", "positions_angstrom": [[1.488, 1.186, 6.947], [3.754, 1.323, 10.211], [5.208, 3.607, 6.291], [2.001, 6.512, 8.512], [0.108, 1.765, 7.642], [2.524, 10.424, 6.721], [0.117, 3.527, 11.17], [7.953, 0.699, 11.727], [3.504, 2.116, 13.052], [3.602, 10.251, 12.294], [1.751, 2.768, 17.802], [10.142, 4.735, 7.942], [2.964, 9.984, 8.24], [9.577, 8.718, 10.564], [4.675, 9.4, 10.045], [7.395, 10.228, 10.593], [0.076, 7.246, 5.148], [1.054, 7.065, 12.638], [6.92, 10.474, 6.16], [5.86, 8.847, 12.328], [5.449, 0.636, 6.494], [6.545, 5.991, 6.433], [4.555, 5.237, 11.733], [3.738, 6.014, 6.156], [5.057, 3.62, 7.908], [6.596, 3.632, 9.776], [7.717, 6.801, 5.677], [5.443, 2.107, 5.814], [2.614, 6.814, 5.324], [1.752, 9.341, 5.79], [2.017, 7.027, 10.02], [5.653, 4.68, 8.971], [9.348, 0.839, 7.132], [1.266, 7.563, 7.516], [7.566, 7.512, 10.303], [9.539, 5.99, 7.121], [3.376, 6.123, 7.741], [3.528, 7.771, 11.86], [9.377, 4.502, 10.807], [9.103, 8.836, 6.263], [4.438, 9.048, 11.61], [0.287, 1.693, 9.24], [10.342, 3.314, 7.161], [9.41, 1.249, 11.408], [6.71, 3.367, 11.35], [9.23, 7.217, 6.077], [3.135, 1.202, 11.761], [7.198, 8.894, 13.208], [4.84, 5.48, 10.133], [9.151, 4.425, 9.203], [0.243, 1.94, 10.839], [4.172, 0.146, 9.119], [2.248, 6.802, 11.627], [8.101, 4.114, 11.745], [9.694, 6.027, 11.196], [2.931, 5.298, 11.873], [8.901, 7.397, 11.305], [7.96, 9.428, 8.357], [1.531, 1.334, 11.563], [5.328, 3.823, 12.052], [6.523, 4.466, 5.865], [3.907, 4.44, 5.728], [3.986, 0.092, 5.974], [8.095, 9.0, 9.849], [1.427, 7.761, 5.899], [8.323, 10.082, 6.93], [10.044, 1.074, 14.367], [9.134, 5.669, 15.388], [5.176, 6.732, 5.966], [1.083, 5.178, 8.552], [6.45, 5.825, 8.084], [5.37, 0.556, 8.113], [3.988, 1.587, 18.345], [7.731, 5.985, 17.507], [7.596, 4.282, 21.03], [3.999, 5.991, 17.173], [2.52, 4.526, 17.202], [9.278, 0.331, 19.182], [7.597, 8.063, 22.409], [0.601, 6.816, 20.827], [4.096, 4.288, 21.039], [5.847, 5.398, 21.313], [4.095, 8.066, 22.415], [8.178, 0.712, 16.868], [5.847, 0.154, 21.322], [0.596, 4.287, 21.039], [9.346, 1.517, 22.802], [4.318, 3.536, 18.027], [2.345, 1.522, 22.809], [4.096, 2.818, 22.433], [5.847, 1.519, 22.799], [9.454, 9.556, 17.304], [7.298, 7.448, 18.871], [5.542, 8.325, 18.895], [2.347, 9.214, 22.846], [2.346, 3.966, 22.852], [9.568, 8.155, 18.764], [2.411, 0.598, 19.208], [9.343, 3.962, 22.851], [0.599, 9.541, 21.029], [4.089, 1.568, 20.846], [2.352, 5.576, 19.213], [2.345, 6.771, 22.792], [6.894, 8.608, 14.714], [7.595, 1.564, 20.844], [8.35, 7.75, 12.8], [6.488, 1.961, 14.6], [2.194, 8.105, 18.474], [2.35, 3.768, 15.388], [3.902, 7.2, 18.8], [0.693, 5.578, 17.1], [4.084, 6.817, 20.829], [9.274, 4.554, 17.333], [0.598, 8.064, 22.414], [5.848, 9.21, 22.841], [2.346, 0.16, 21.327], [7.596, 9.537, 21.023], [3.822, 1.34, 16.315], [5.163, 6.108, 12.953], [4.095, 9.541, 21.029], [0.636, 6.856, 18.774], [0.596, 2.817, 22.434], [4.431, 6.064, 14.78], [9.348, 6.767, 22.781], [7.748, 1.728, 18.609], [9.346, 5.398, 21.313], [2.346, 5.404, 21.318], [0.572, 1.502, 18.764], [5.835, 1.003, 18.898], [5.85, 3.964, 22.852], [6.846, 1.846, 11.796], [7.294, 3.387, 17.424], [5.845, 6.77, 22.78], [0.598, 1.569, 20.846], [7.596, 2.815, 22.43], [0.497, 0.399, 17.079], [5.831, 5.749, 19.166], [9.345, 9.207, 22.839], [6.046, 6.429, 15.858], [7.922, 7.245, 15.749], [9.348, 0.154, 21.322], [7.626, 8.602, 17.247], [7.595, 6.81, 20.825], [5.854, 4.852, 17.314], [8.449, 1.748, 15.161], [9.573, 5.486, 19.2], [1.166, 1.911, 15.52], [9.762, 3.072, 15.967], [2.668, 6.77, 15.02], [4.605, 2.363, 14.743], [4.98, 4.206, 15.416], [0.58, 6.697, 14.729], [7.901, 10.377, 13.12], [9.507, 2.865, 18.639], [9.848, 8.277, 15.793]]}, "structure_after_r2SCAN": {"cell_angstrom": [10.5, 10.5, 28.0], "elements": "O O Si Si Si Si O Si O O O Si O O O O O O O O Si Si Si Si O O O O O O O Si O O O O O O Si O Si O O O Si Si Si Si O O Si Si Si O O O Si O O O O O O Si Si Si O O O O O O Hf O O O Hf O Hf O O Hf Hf O Hf O O O O Hf O Hf Hf O O O O O O O O O O O O O O O O Hf O O Hf Hf O Hf O O O O Hf Hf Hf O Hf Hf Hf Hf O O O O O O Hf O O O O Hf Hf O O Hf Zr O Dy O O Zr O Dy O O O", "tags": "01000011111001110101001001000010001001101101101111101111101100010011000011211122222122212221112211222121211111121222211212121221121122211211212111111111111", "positions_angstrom": [[1.488, 1.186, 6.947], [3.78, 1.302, 10.234], [5.208, 3.607, 6.291], [2.001, 6.512, 8.512], [0.108, 1.765, 7.642], [2.524, 10.424, 6.721], [0.173, 3.585, 11.176], [8.018, 0.754, 11.786], [3.645, 1.932, 13.138], [3.495, 10.107, 12.162], [2.989, 3.497, 17.729], [10.142, 4.735, 7.942], [2.964, 9.984, 8.24], [9.68, 8.724, 10.54], [4.807, 9.427, 9.992], [7.522, 10.233, 10.656], [0.076, 7.246, 5.148], [1.394, 7.277, 12.627], [6.92, 10.474, 6.16], [5.884, 9.026, 12.408], [5.449, 0.636, 6.494], [6.545, 5.991, 6.433], [4.683, 5.289, 11.731], [3.738, 6.014, 6.156], [5.057, 3.62, 7.908], [6.604, 3.67, 9.812], [7.717, 6.801, 5.677], [5.443, 2.107, 5.814], [2.614, 6.814, 5.324], [1.752, 9.341, 5.79], [2.048, 7.029, 10.006], [5.653, 4.68, 8.971], [9.348, 0.839, 7.132], [1.266, 7.563, 7.516], [7.646, 7.549, 10.387], [9.539, 5.99, 7.121], [3.376, 6.123, 7.741], [3.854, 7.633, 11.667], [9.43, 4.57, 10.847], [9.103, 8.836, 6.263], [4.531, 9.056, 11.528], [0.313, 1.723, 9.244], [10.342, 3.314, 7.161], [9.454, 1.301, 11.398], [6.754, 3.388, 11.384], [9.23, 7.217, 6.077], [3.183, 1.15, 11.789], [7.233, 9.018, 13.26], [4.826, 5.461, 10.11], [9.181, 4.514, 9.246], [0.29, 1.991, 10.85], [4.172, 0.146, 9.119], [2.46, 6.811, 11.567], [8.141, 4.149, 11.744], [9.783, 6.075, 11.333], [3.074, 5.312, 11.925], [9.0, 7.463, 11.365], [7.96, 9.428, 8.357], [1.589, 1.426, 11.599], [5.343, 3.806, 12.112], [6.523, 4.466, 5.865], [3.907, 4.44, 5.728], [3.986, 0.092, 5.974], [8.178, 9.018, 9.859], [1.427, 7.761, 5.899], [8.323, 10.082, 6.93], [10.226, 1.71, 14.036], [10.295, 6.187, 15.189], [5.176, 6.732, 5.966], [1.083, 5.178, 8.552], [6.45, 5.825, 8.084], [5.37, 0.556, 8.113], [5.17, 2.22, 18.223], [8.896, 6.531, 17.229], [8.82, 4.917, 20.764], [5.406, 6.714, 16.89], [3.799, 5.053, 16.662], [10.48, 0.903, 18.886], [8.821, 8.698, 22.142], [1.825, 7.451, 20.561], [5.32, 4.922, 20.773], [7.071, 6.033, 21.047], [5.318, 8.701, 22.148], [9.089, 1.236, 16.688], [7.071, 0.789, 21.055], [1.82, 4.922, 20.773], [10.57, 2.152, 22.535], [5.504, 4.16, 17.88], [3.569, 2.157, 22.543], [5.32, 3.453, 22.166], [7.07, 2.154, 22.533], [10.466, 10.145, 16.898], [8.526, 7.991, 18.591], [6.796, 8.894, 18.668], [3.57, 9.849, 22.579], [3.57, 4.601, 22.586], [10.778, 8.742, 18.319], [3.574, 1.152, 18.931], [10.567, 4.597, 22.584], [1.823, 10.176, 20.763], [5.313, 2.204, 20.58], [3.616, 6.228, 18.912], [3.569, 7.406, 22.526], [6.934, 8.514, 14.729], [8.819, 2.199, 20.578], [8.451, 7.902, 12.868], [7.091, 2.745, 14.402], [3.401, 8.685, 18.092], [3.222, 3.859, 15.065], [5.119, 7.812, 18.527], [1.866, 6.084, 16.875], [5.308, 7.452, 20.562], [10.484, 5.116, 17.119], [1.822, 8.699, 22.148], [7.072, 9.845, 22.574], [3.57, 0.795, 21.06], [8.82, 10.172, 20.756], [5.064, 1.878, 16.243], [5.604, 6.157, 12.717], [5.319, 10.176, 20.763], [1.895, 7.427, 18.509], [1.82, 3.452, 22.167], [5.636, 6.736, 14.669], [10.572, 7.402, 22.515], [8.939, 2.27, 18.436], [10.57, 6.033, 21.047], [3.57, 6.039, 21.052], [1.804, 2.098, 18.416], [7.022, 1.578, 18.773], [7.073, 4.599, 22.585], [6.85, 1.845, 11.75], [8.449, 3.824, 17.09], [7.068, 7.405, 22.513], [1.822, 2.204, 20.58], [8.82, 3.45, 22.163], [1.503, 1.052, 16.644], [7.094, 6.305, 18.912], [10.569, 9.842, 22.573], [7.588, 6.117, 15.28], [8.951, 7.604, 15.414], [10.572, 0.789, 21.056], [8.697, 9.056, 16.818], [8.819, 7.445, 20.559], [7.011, 5.303, 17.1], [8.96, 2.592, 15.153], [10.744, 6.126, 18.95], [1.664, 2.323, 14.825], [10.719, 3.654, 15.683], [3.672, 6.736, 15.032], [5.104, 2.919, 14.558], [5.492, 4.778, 15.414], [1.59, 7.213, 14.721], [7.95, 10.461, 13.201], [10.678, 3.439, 18.377], [10.824, 8.87, 15.359]]}, "notes_on_the_results": {"known_limit": "Where our DFT code holds a lanthanide's 4f shell in the core, it uses pslibrary's PAW files with an added f projector. That projector was set by agreement with VASP, so a repeat in VASP isn't wholly independent. "}, "run_times": ["melt and quench of 2 cells with the learned potential PET-MAD, 64 runs (155 atoms): 1,913 to 5,503 s each on 4 vCPUs (AMD EPYC, Intel Xeon).", "r²SCAN relaxation in our DFT code, 128 runs (155 atoms): 96 to 713 s each on 16 vCPUs (AMD EPYC, Intel Xeon).", "HSE06 single point in our DFT code, 4 runs (155 atoms): 552 to 812 s each on 16 vCPUs (AMD EPYC)."]}